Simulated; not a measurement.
{"formula": "BaRhPdBi2", "space_group": "P2_1/m", "property": "orbital make-up of the electronic states", "method": {"name": "r²SCAN+rVV10, with Löwdin's projections of the states", "program": "our DFT code", "known_error": "In our tests on 61 crystals, our DFT code and VASP agreed within 0.05 eV on a centre and 1 point on a share nine times in ten, but another choice of orbitals often changes a share by 10 to 60% of itself, and typically moves a centre by 0.1 eV, or by 0.3 for an early metal's d and 0.7 for a metal's p."}, "notes": ["Our DFT code projects the states on free atoms' orbitals, made orthogonal by Löwdin's method, and our own script averages over energy, so counts and shares are approximate.", "A shell's centre is the mean energy of the middle 80% of its filled states, over all its element's atoms, and its marks are the means around their 10% and 90% points. Its count includes its share of the bonds, so a formally empty shell has one too.", "Energies are from the Fermi level, and states are counted down to −12 eV, or −17 for Ba 5p, Bi 6s and Bi 6p. A shell may have gaps between its marks, so its centre is a mean and needn't be a level. Weight in a distant band can pull a mark far out, and the centre too.", "Densities of states are of both spins, and are converged to about 5%, except beside narrow peaks and in dips. Those at the Fermi level are averaged over about 0.1 eV, so beside a steep edge they take in its tail.", "The rest of the states lies in shells that aren't named, such as most elements' outer s, or in no orbital, as between the atoms. Most metals' empty p shells aren't projected on, so their neighbours' counts and shares take in part of that weight.", "The empty d shell of Ba is projected on for the shares, and not for the counts.", "The d shell of Ba is wide enough to take in part of the neighbours' states, so its weight at the Fermi level can be too high.", "These states are calculated without spin–orbit coupling, which would split Ba 5p and Bi 6p."], "structure": {"cell": {"a": 4.92, "b": 4.872, "c": 10.545, "beta": 91.39}, "sites": [["Ba", "2e", 0.24, 0.25, 0.2451], ["Rh", "2e", 0.2571, 0.25, 0.6184], ["Pd", "2e", 0.8034, 0.25, 0.0012], ["Bi", "2e", 0.2861, 0.25, 0.8748], ["Bi", "2e", 0.7516, 0.25, 0.5006]], "relaxed_in": "r²SCAN+rVV10", "starting_structure": "a calculated one, made by putting other elements into a structure from the Materials Project or the Crystallography Open Database and relaxing it with the learned potential PET-OMat"}, "values": {"filled_shells": {"Ba 5p": {"electrons_per_atom": 6.0, "centre_eV": -13.55, "lower_mark_eV": -13.8, "upper_mark_eV": -12.7}, "Rh 4d": {"electrons_per_atom": 8.6, "centre_eV": -2.13, "lower_mark_eV": -3.8, "upper_mark_eV": -0.9}, "Pd 4d": {"electrons_per_atom": 9.4, "centre_eV": -2.84, "lower_mark_eV": -4.1, "upper_mark_eV": -1.5}, "Bi 6s": {"electrons_per_atom": 1.7, "centre_eV": -11.16, "lower_mark_eV": -12.3, "upper_mark_eV": -7.0}, "Bi 6p": {"electrons_per_atom": 3.6, "centre_eV": -3.0, "lower_mark_eV": -5.0, "upper_mark_eV": -0.5}}, "states_at_the_fermi_level_per_eV_per_atom": 0.61, "mean_states_per_eV_per_atom_in_ranges_from_the_fermi_level": {"−1.5 to 0 eV": 0.73, "−0.3 to 0 eV": 0.58, "0 to 0.3 eV": 0.57, "0 to 1.5 eV": 0.41}, "shares_at_the_fermi_level_percent": {"Bi 6p": 38, "Rh 4d": 24, "Ba 5d": 16, "Pd 4d": 12, "Bi 6s": 4, "the rest": 6}, "states_at_the_fermi_level_per_eV_per_atom_of_its_element": {"Ba 5d": 0.49, "Rh 4d": 0.74, "Pd 4d": 0.36, "Bi 6s": 0.056, "Bi 6p": 0.57}}, "ground_state": {"method": "r²SCAN+rVV10", "program": "our DFT code", "energy_above_hull_meV_per_atom": 0, "magnetic_order": "none"}, "notes_on_the_results": {"notes": ["Within 1.5 eV of the Fermi level the density of states, per eV and atom and averaged over about 0.1 eV, is highest (1.00) at −1.25 eV. Within 1.5 eV of the Fermi level it is lowest (0.25) at +1.15 eV."]}, "run_times": {"this_property": ["Our DFT code, r²SCAN+rVV10 single point with density of states, 2 runs (10 atoms, 196 k-points, 1,372-point k-mesh for the density of states): 48 to 63 s each on 16 vCPUs (AMD EPYC).", "Of these, the runs added for the analysis of the shells (methods run: r²SCAN+rVV10) used 17 vCPU-minutes.", "Of these, the runs added for the analysis of the Fermi level (methods run: r²SCAN+rVV10) used 13 vCPU-minutes.", "A calculation may also rest on runs that weren't added for it."]}}